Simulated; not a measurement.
{"formula": "ScHfGe", "space_group": "P4/nmm", "property": "plasma frequency and Fermi velocity", "method": {"name": "r²SCAN", "program": "The DFT code and BoltzTraP2 26.3.1", "known_error": "In our tests on 28 metals, its plasma frequencies missed the measured ones by 13% in the median and were mostly too high, most of all in the magnets Fe and FeSn, at 1.7 and 2.6 times the measured."}, "notes": ["BoltzTraP2 interpolated the bands from 405 irreducible k-points. The sums over the Fermi surface are at 300 K, without spin–orbit coupling. The plasma frequency is Drude's, unscreened. All electrons are taken to have one mean free path λ, which isn't calculated. Correlations that make electrons heavier are left out."], "structure": {"origin_choice": 2, "cell": {"a": 4.054, "c": 7.473}, "sites": [["Sc", "2c", 0.25, 0.25, 0.3456], ["Hf", "2a", 0.75, 0.25, 0], ["Ge", "2c", 0.25, 0.25, 0.7238]], "relaxed_in": "r²SCAN", "starting_structure": "a calculated one from the Alexandria database"}, "values": {"plasma_frequency_eV": 3.08, "rms_fermi_velocity_1e5_m_per_s": 3.69, "resistivity_times_mean_free_path_1e-16_ohm_m2": 20.4, "lowest_plasma_frequency_eV": 1.72, "highest_plasma_frequency_eV": 3.57, "resistivity_times_mean_free_path_along_best_axis_1e-16_ohm_m2": 15.5, "resistivity_times_mean_free_path_along_worst_axis_1e-16_ohm_m2": 56.1}, "ground_state": {"method": "r²SCAN", "program": "dft", "energy_above_hull_meV_per_atom": 79, "magnetic_order": "none"}, "notes_on_the_results": {"notes": ["The plasma frequency is 3.57 eV in the ab plane and 1.72 along c, with a root mean square of 3.08. On their own k-mesh, these sums have 0.55 states per eV and atom at the Fermi level.", "The resistivity times λ is 15.5 × 10⁻¹⁶ Ω m² in the ab plane and 56.1 along c, with a harmonic mean of 20.4."]}, "run_times": {"this_property": ["r²SCAN single point with band energies, 2 runs (6 atoms, 384 k-points): 9 s (bands at 72 k-points) and 11 s (bands at 160 k-points) on 4 vCPUs (AMD EPYC).", "r²SCAN single point with band energies, 3 runs (6 atoms, 384 k-points): from 7 s to 11 s (both of those: bands at 320 k-points) on 16 vCPUs (Intel Xeon), summing to 28 s.", "BoltzTraP2, band interpolation and Boltzmann transport, 3 runs (6 atoms, 6 bands): from 4 s (72 irreducible k-points) to 4 s (405 irreducible k-points) on 4 vCPUs (Intel Xeon), summing to 12 s.", "Together these used 9.6 vCPU-minutes."]}}